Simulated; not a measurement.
{"property": "how strain changes a hop's barrier", "host": "orthorhombic Si2N2O", "formula": "Si2N2O", "defect": "an interstitial Sn", "symbol": "Sn_i", "method": "Plane-wave PAW DFT, in a supercell of 160 sites with one k-point away from Γ, Gaussian smearing of 0.01 eV and no symmetry, at 0 K and without vibrations, dispersion or spin–orbit coupling. The starts are the lowest form and the highest saddle of the lowest path for long-range travel that a search with elastic bands had found in r²SCAN, without strain and with an older build. r²SCAN relaxed the atoms to 0.005 eV/Å without strain, and to 0.01 at each strain of the series. The saddle, to twice those forces, came from a minimum-mode search that tested its curvature and order once but not its ends, and was mostly followed by relaxations across that mode and our own Newton steps along it. HSE06 and PBEsol each moved the atoms again, without strain. Each method has its own lattice and elastic constants, and its cutoff's middle is 570 eV in r²SCAN, 510 eV in HSE06 and 510 eV in PBEsol. Each relaxed cell was searched for lower electronic states. A strained one starts from the unstrained structure and magnetic order, so another form may come lower under strain. Dipoles come from the stress less the perfect supercell's, averaged over the defect's own symmetry.", "known_error": "This kind missed its check against measurements. The main methods missed five measured migration volumes, all small, by 93% of their mean size on average. Only one was in a host with a gap, germanium, where r²SCAN has the right sign but over twice the size. No saddle's anisotropy was checked. A migration volume can depend on the supercell's size, mostly in oxides and Ge. In r²SCAN a larger supercell changed 13 of 77 migration volumes by over 10% and 0.5 Å³, with a median of 19% among those. Ten of them were among the 32 in oxides, and two among the five in Ge.", "definitions": "Strain and stress are positive in tension. The conventional cell's a lies along x and its b in the plane of x and y, and tensors are listed as xx, yy, zz, yz, xz and xy. The elastic dipole is minus the formation energy's slope in the strain, with the atoms' chemical potentials fixed. The relaxation volume is that energy's slope in the pressure, where 1 Å³ is 6.24 meV/GPa. It's the crystal's change of volume at a fixed number of sites. An atom's listed neighbours are only its nearest, and may leave out bonds that are over about a tenth longer. The barrier is the saddle's energy over the lowest form's, which needn't lie beside it, and leaves out the defect's formation. The migration dipole is the saddle's less the mean over the lowest form's orientations, and a positive migration volume means that pressure raises the barrier. Under biaxial strain the crystal is a film on the named plane with a free face, and under uniaxial stress a bar along the named direction with free sides, both by linear elasticity.", "notes": ["This charge needn't be the stable one at a given Fermi level.", "The series changes the barrier by more than the margin at which the search met another saddle on this path. No such rival was strained, so at the larger strains this needn't be the barrier to travel.", "Without strain, one such path runs only along one line, or any equivalent one, and the search found none as low that spreads further.", "In r²SCAN a first series tipped the lowest form into a form that is 0.01 eV lower even without strain, and all its values are for that form."], "host_crystal": {"space_group": "Cmc2_1", "a_b_c_Å": {"r²SCAN": [8.885, 5.501, 4.856], "HSE06": [8.887, 5.506, 4.857], "PBEsol": [8.92, 5.517, 4.864]}, "volume_per_atom_Å3": {"r²SCAN": 11.87, "HSE06": 11.88, "PBEsol": 11.97}, "bulk_modulus_GPa": {"r²SCAN": 134, "HSE06": 143, "PBEsol": 123}, "elastic_constants_in_r²SCAN_GPa": {"C11": 322, "C12": 78, "C13": 51, "C22": 245, "C23": 31, "C33": 338, "C44": 144, "C55": 64, "C66": 79}, "band_gap_eV": {"r²SCAN": 5.63, "HSE06": 6.59, "PBEsol": 4.95}, "gap_under_pressure_meV_per_GPa": {"r²SCAN": 66.4, "HSE06": 57.8, "PBEsol": 64.8}}, "lowest_form": {"charge": 0, "net_spin_μB": 0, "structure_in_r²SCAN": {"point_group_within_0.1_Å": "1", "in_words": "One Sn lies between the sites, with 1 O at 2.43 Å, 4 N at 2.53 to 2.81 Å, 1 Si at 2.69 Å and 1 Si at 2.91 Å. The host's other largest moves are O by 0.66 Å and O by 0.32 Å.", "nearest_atoms_Å": ["Sn 0.00 0.00 0.00", "O -0.08 2.42 0.16", "N 1.95 -1.59 -0.25", "N -2.04 -1.56 -0.33", "N 2.37 1.19 -0.22", "Si 1.31 -1.30 -1.95", "N -2.53 1.20 -0.26", "Si 2.84 -0.33 0.54", "O -0.18 -1.43 -2.72"]}, "Bader_charges_and_volumes_in_r²SCAN": "Sn +0.37 e and 24.4 Å³; the perfect host's N -2.41 e and 17.5 Å³; the perfect host's O -1.70 e and 17.9 Å³; the perfect host's Si +3.26 e and 3.0 Å³", "elastic_dipole_eV": {"r²SCAN": [13.5, 13.9, 11.6, 0.1, 3.3, 2.2], "HSE06": [12.3, 13.0, 11.0, 0.4, 2.8, 2.0], "PBEsol": [10.8, 11.4, 9.6, -0.4, 2.8, 1.7]}, "relaxation_volume_Å3": {"r²SCAN": 15.7, "HSE06": 13.6, "PBEsol": 13.9}}, "saddle": {"charge": 0, "net_spin_μB": 0, "structure_in_r²SCAN": {"point_group_within_0.1_Å": "m", "in_words": "One Sn lies between the sites, with 1 O at 2.28 Å, 1 O at 2.55 Å and 2 N at 2.59 Å. One O has 2 Si at 1.64 to 1.65 Å, and lies 0.47 Å from a site of O, which in the perfect crystal has 2 neighbours at a mean 1.62 Å. The host's other largest moves are O by 0.38 Å.", "nearest_atoms_Å": ["O 0.00 0.86 0.75", "Sn 0.00 -0.86 -0.75", "Si -1.64 1.01 0.71", "Si 1.64 1.01 0.70", "O 0.00 -2.96 -2.20", "N -2.45 -0.30 -0.11", "N 2.45 -0.30 -0.11"]}, "Bader_charges_and_volumes_in_r²SCAN": "Sn +0.17 e and 26.6 Å³; O -1.71 e and 13.8 Å³", "elastic_dipole_eV": {"r²SCAN": [14.2, 28.7, 18.9, 3.7, 0.0, 0.0], "HSE06": [12.5, 26.8, 18.2, 3.8, 0.0, 0.0], "PBEsol": [12.3, 25.5, 18.1, 3.7, 0.0, 0.0]}, "relaxation_volume_Å3": {"r²SCAN": 26.2, "HSE06": 22.6, "PBEsol": 25.5}}, "hop": {"largest_moves_between_its_ends": "Sn by (0.0, 0.9, -1.7) Å", "barrier_eV": {"r²SCAN": 1.01, "HSE06": 0.95, "PBEsol": 1.08}, "migration_dipole_eV": {"r²SCAN": [0.8, 14.7, 7.3, 3.7, 0.0, 0.0], "HSE06": [0.2, 13.8, 7.2, 3.8, 0.0, 0.0], "PBEsol": [1.5, 14.1, 8.5, 3.7, 0.0, 0.0]}, "migration_volume_Å3": {"r²SCAN": 10.5, "HSE06": 9.1, "PBEsol": 11.7}, "slopes_of_the_barrier": {"meV_per_%_of_biaxial_strain": {"(0 0 1)": {"r²SCAN": -137, "HSE06": -119, "PBEsol": -134}}, "meV_per_%_of_strain_under_uniaxial_stress": {"[1 0 0]": {"r²SCAN": 46, "HSE06": 54, "PBEsol": 38}}}, "classical_rates_with_an_assumed_prefactor_of_1e13_per_s": {"at_400_°C": {"log10_of_hops_per_s": {"r²SCAN": 5.4, "HSE06": 5.9, "PBEsol": 4.9}, "factor_at_1_GPa_of_pressure": {"r²SCAN": 0.32, "HSE06": 0.38, "PBEsol": 0.29}, "range_of_the_methods_in_decades": 0.9}}}, "agreement_of_the_methods": "Each of the defect's volumes and slopes has 3 methods. Of the 5 that aren't close to zero, they agree on every sign, and their range is a median 14% of the largest size.", "series_in_r²SCAN": {"hydrostatic_pressure": {"volume_change_%": [-1.5, 0.0, 1.5], "pressure_GPa": [1.95, 0.0, -2.08], "lowest_form": {"change_in_formation_energy_meV": [205, 0, -188], "mean_distance_from_Sn_to_its_1_nearest_O_Å": [2.417, 2.43, 2.443]}, "saddle": {"change_in_formation_energy_meV": [346, 0, -308], "mean_distance_from_Sn_to_its_2_nearest_O_Å": [2.399, 2.416, 2.432]}, "barrier_eV": [1.154, 1.013, 0.893]}, "biaxial_strain_on_(0 0 1)": {"strain_%": [-2.0, -1.0, 0.0, 1.0, 2.0], "stress_GPa": [-6.44, -3.37, 0.0, 3.68, 7.53], "volume_change_per_unit_strain": 1.76, "lowest_form": {"change_in_formation_energy_meV": [566, 264, 0, -230, -435], "mean_distance_from_Sn_to_its_1_nearest_O_Å": [2.394, 2.413, 2.43, 2.446, 2.46]}, "saddle": {"change_in_formation_energy_meV": [896, 416, 0, -352, -652], "mean_distance_from_Sn_to_its_2_nearest_O_Å": [2.379, 2.399, 2.416, 2.433, 2.447]}, "barrier_eV": [1.344, 1.165, 1.013, 0.891, 0.796]}, "uniaxial_stress_along_[1 0 0]": {"strain_%": [-1.0, 0.0, 1.0], "stress_GPa": [-2.91, 0.0, 2.94], "volume_change_per_unit_strain": 0.57, "lowest_form": {"change_in_formation_energy_meV": [80, 0, -76], "mean_distance_from_Sn_to_its_1_nearest_O_Å": [2.421, 2.43, 2.438]}, "saddle": {"change_in_formation_energy_meV": [33, 0, -30], "mean_distance_from_Sn_to_its_2_nearest_O_Å": [2.413, 2.416, 2.419]}, "barrier_eV": [0.967, 1.013, 1.059]}}, "run_times": ["r²SCAN relaxation and search for lower states of the perfect supercell, in the DFT code (160 atoms): 101 s on 8 vCPUs (AMD EPYC).", "r²SCAN relaxation and search for lower states, in the DFT code, 2 runs (161 atoms): 355 to 506 s each on 8 vCPUs (Intel Xeon).", "r²SCAN relaxations and searches for lower states under strain of the perfect supercell, in the DFT code, 3 runs (160 atoms): 156 to 574 s each on 8 vCPUs (AMD EPYC).", "r²SCAN relaxations and searches for lower states under strain, in the DFT code, 2 runs (161 atoms): 3,007 to 4,144 s each on 8 vCPUs (Intel Xeon).", "r²SCAN saddle search and search for lower states, in the DFT code (161 atoms): 686 s on 8 vCPUs (AMD EPYC).", "r²SCAN saddle searches and searches for lower states under strain, in the DFT code (161 atoms): 4,897 s on 8 vCPUs (Intel Xeon).", "HSE06 relaxation and search for lower states of the perfect supercell, in the DFT code (160 atoms): 24 s on one H200.", "HSE06 relaxation and search for lower states, in the DFT code (161 atoms): 27 s on one H100.", "HSE06 saddle search and search for lower states, in the DFT code (161 atoms): 35 s on one H100.", "PBEsol relaxation and search for lower states of the perfect supercell, in the DFT code (160 atoms): 53 s on 8 vCPUs (AMD EPYC).", "PBEsol relaxation and search for lower states, in the DFT code (161 atoms): 270 s on 8 vCPUs (Intel Xeon).", "PBEsol saddle search and search for lower states, in the DFT code (161 atoms): 455 s on 8 vCPUs (Intel Xeon)."]}